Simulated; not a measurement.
{"material": "Fm-3m NbN(100) on P-3m1 Ni₂In₃(01-11)", "family": "joints between two conductors", "design": {"substrate": "Ni2In3", "film": "NbN", "fit": 1}, "method": "One abrupt interface between two stoichiometric slabs in vacuum, at 0 K, with the film strained to the substrate. Indices are on the axes of each space group's standard setting. Each crystal was relaxed beforehand in r²SCAN+rVV10 in VASP. The learned potential PET-MAD ranked its faces and endings, and with D3 chose the arrangement, and but for magnetic metals and some other magnets set the film's thinning and inner displacements and each slab's far face, which DFT holds as they are. r²SCAN+rVV10 in our DFT code (PAW, 480 eV, dipole correction) relaxed up to 6 Å on each side of the interface, and the same atoms of each slab alone, for up to three pairs of endings. The values are those of the pair with the highest work of separation less the cost of its two cuts, which is the potential's less what the bare slabs gain in DFT.", "check_against_measurements": {"summary": "The works were compared with published values for 30 pairs. The 6 pairs of solid elements, whose values rest on estimated surface energies, were 0.27 J/m² off (root mean square), but the 24 of a metal on a carbide, nitride or boride, mostly measured as liquid drops and then raised by 28% (the median by which the solid metals' calculated surface energies exceed their liquids' measured surface tensions), were 1.3 J/m² too high on average, and their differences hardly beat predicting none (1.15 against 1.26 J/m²). The work functions of 41 faces, nearly all of elements, were 0.31 eV off, and 0.11 eV too low on average. Works between other compounds, and the distance, are unchecked. About a fifth of the library was added after this comparison: most of its magnets, ordered alloys and semimetals, every crystal of over 24 atoms, and those with Pr, Nd or a noble gas.", "properties": {"work of separation": {"bar": "missed, with an error in a change of 1.18 J/m², against a bar of 0.45 and 1.44 for predicting no change", "least_change_taken_as_resolved": "1.45 J/m²"}, "contact potential": {"bar": "missed, with an error in a change of 0.41 eV, against a bar of 0.30 and 0.82 for predicting no change", "least_change_taken_as_resolved": "0.45 eV"}}}, "warnings": ["Nothing tests how far the two crystals would react in time, or whether this interface could be grown. Other faces, endings or oxygen contents can give very different values."], "substrate": {"formula": "Ni2In3", "space_group": "P-3m1", "lattice_lengths_A": [4.377, 4.377, 5.264], "face": "(01-11)", "cells_in_the_ending": 1, "outer_planes_before_relaxing": "In, Ni at 0.4 Å, In at 1.0 Å, Ni at 1.6 Å", "on_the_relaxed_bare_face": "each element's outermost atom lies at a depth of 0.0 Å for In and 0.4 Å for Ni", "bare_work_function_eV": 4.3}, "film": {"formula": "NbN", "space_group": "Fm-3m", "lattice_lengths_A": [4.404, 4.404, 4.404], "face": "(100)", "cells_in_the_ending": 1, "outer_planes_before_relaxing": "NbN, NbN at 2.2 Å", "on_the_relaxed_bare_face": "each element's outermost atom lies at a depth of 0.0 Å for N and 0.4 Å for Nb", "note": "The lattice lengths are the unstrained crystal's, and the bare levels the strained film's.", "bare_work_function_eV": 3.21}, "fit": "3 cells of NbN(100) on 1 of Ni₂In₃(01-11), with [001] along [2-1-10], in 28.4 Å² and 56 atoms; the film is strained by −0.6% and −1.8% in the plane and +0.7% along its normal", "values": {"work_of_separation_J_per_m2": 1.61, "shortest_distance_across_A": 1.96, "contact_potential_eV": -1.09}, "standard_errors": {}, "definitions": {"work_of_separation_J_per_m2": "The energy to part the interface into two relaxed slabs, with the film still strained.", "shortest_distance_across_A": "The shortest distance between an atom of the substrate and one of the film.", "contact_potential_eV": "The film's work function less the substrate's, on the bare faces that join."}, "search": ["the learned potential PET-MAD, with D3's dispersion, relaxed 32 placings, and has a work of separation of 1.73 J/m² for this one", "Ni₂In₃ ends, before relaxing and in one cell of its face, in In, Ni at 0.4 Å, In at 1.0 Å, Ni at 1.6 Å", "NbN ends, before relaxing and in one cell of its face, in NbN, NbN at 2.2 Å"], "other_endings": [], "bonding": "shortest distance across 1.96 Å (N–Ni, the film's atom first); contacts within 1.17 times their covalent radii and 0.7 Å of both atoms' shortest: N–Ni 3.5 per nm² at 1.96 Å, N–In 3.5 per nm² at 2.34 Å, Nb–In 7.0 per nm² at 2.97–3.01 Å", "structure": {"cell_A": [[4.377, 0.0, 0.0], [2.189, 6.487, 0.0], [0.0, 0.0, 38.4]], "symbols": "In Ni In Ni In In Ni In Ni In In Ni In Ni In In Ni In Ni In Nb N Nb N Nb N Nb N Nb N Nb N Nb N Nb N Nb N Nb N Nb N Nb N Nb N Nb N Nb N Nb N Nb N Nb N", "substrate_atoms": 20, "positions_from_the_learned_potential_A": [[4.38, 2.96, 7.18], [2.19, 1.47, 7.66], [4.38, 0.02, 7.81], [4.38, 5.31, 8.61], [2.19, 3.69, 9.0], [2.19, 0.9, 10.17], [2.19, 5.79, 10.53], [4.38, 4.42, 11.09], [2.19, 3.08, 11.71], [4.38, 1.44, 12.05], [2.19, 5.19, 13.21], [4.38, 3.56, 13.58], [2.19, 2.16, 14.13], [4.38, 0.81, 14.75], [4.38, 5.72, 15.14], [4.39, 2.97, 16.16], [2.19, 1.33, 16.65], [4.37, 0.12, 17.29], [4.37, 5.26, 18.11], [2.2, 3.62, 17.82], [4.28, 5.54, 30.94], [2.1, 5.54, 31.22], [2.09, 5.54, 29.01], [4.28, 5.54, 28.81], [4.27, 5.54, 26.64], [2.08, 5.54, 26.64], [1.97, 5.38, 24.44], [4.12, 5.37, 24.47], [4.48, 5.49, 22.33], [2.3, 5.48, 22.22], [2.13, 5.58, 20.05], [4.34, 5.44, 20.09], [4.28, 1.22, 30.94], [2.1, 1.22, 31.22], [2.09, 1.22, 29.01], [4.28, 1.22, 28.81], [4.27, 1.22, 26.64], [2.08, 1.22, 26.64], [2.23, 1.02, 24.48], [4.41, 1.08, 24.35], [4.28, 1.11, 22.05], [2.09, 1.18, 22.19], [2.27, 1.1, 19.93], [4.44, 1.21, 19.85], [2.1, 3.38, 30.94], [4.28, 3.38, 31.22], [4.28, 3.38, 29.01], [2.09, 3.38, 28.81], [2.08, 3.38, 26.64], [4.27, 3.38, 26.64], [4.47, 3.27, 24.49], [2.29, 3.19, 24.48], [2.01, 3.37, 22.31], [4.19, 3.29, 22.28], [4.38, 3.26, 20.16], [2.18, 3.31, 20.14]], "relaxed_positions_A": [[4.38, 2.96, 7.18], [2.19, 1.47, 7.66], [4.38, 0.02, 7.81], [4.38, 5.31, 8.61], [2.19, 3.69, 9.0], [2.19, 0.9, 10.17], [2.19, 5.79, 10.53], [4.38, 4.42, 11.09], [2.19, 3.08, 11.71], [4.38, 1.44, 12.05], [2.19, 5.19, 13.21], [4.38, 3.57, 13.59], [2.19, 2.16, 14.13], [4.37, 0.83, 14.75], [4.38, 5.74, 15.18], [4.38, 2.99, 16.18], [2.2, 1.37, 16.67], [4.38, 0.16, 17.3], [4.35, 5.26, 18.19], [2.18, 3.65, 17.85], [4.28, 5.5, 31.0], [2.09, 5.5, 31.29], [2.09, 5.51, 29.08], [4.28, 5.5, 28.87], [4.27, 5.5, 26.7], [2.08, 5.5, 26.7], [1.96, 5.51, 24.49], [4.12, 5.5, 24.58], [4.42, 5.53, 22.45], [2.22, 5.48, 22.25], [2.15, 5.64, 20.1], [4.34, 5.46, 20.14], [4.28, 1.18, 31.0], [2.09, 1.18, 31.29], [2.09, 1.18, 29.08], [4.28, 1.18, 28.87], [4.27, 1.18, 26.7], [2.08, 1.18, 26.7], [2.16, 1.2, 24.5], [4.34, 1.19, 24.4], [4.2, 1.15, 22.11], [2.0, 1.16, 22.29], [2.34, 1.13, 20.1], [4.51, 1.23, 19.91], [2.09, 3.34, 31.0], [4.28, 3.34, 31.29], [4.28, 3.34, 29.08], [2.09, 3.34, 28.87], [2.08, 3.34, 26.7], [4.27, 3.34, 26.7], [4.49, 3.33, 24.57], [2.32, 3.37, 24.53], [2.06, 3.3, 22.36], [4.24, 3.34, 22.34], [4.35, 3.26, 20.23], [2.16, 3.35, 20.16]], "largest_force_eV_per_A": 0.062}, "run_times": ["structure search with the learned potential PET-MAD and D3 (56 atoms): 106 s on 16 vCPUs (AMD EPYC).", "r²SCAN+rVV10 relaxation of a slab in our DFT code, 3 runs (20 to 56 atoms): 31 to 503 s each on 16 vCPUs (AMD EPYC).", "r²SCAN+rVV10 single point of a slab in our DFT code, 3 runs (20 to 56 atoms): 22 to 104 s each on 16 vCPUs (AMD EPYC)."]}